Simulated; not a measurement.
{"formula": "CaYAgSe3", "space_group": "P2_1/m", "property": "effective masses", "method": {"name": "r²SCAN without spin–orbit coupling or phonons, as the bare bands' conductivity masses, averaged over each edge's carriers at 300 K", "program": "The DFT code and BoltzTraP2 26.3.1", "known_error": "In our tests against HSE06 with spin–orbit coupling, r²SCAN's mean masses were 8% off for the electrons of 12 semiconductors and 13% off for the holes of nine, which were mostly too light."}, "notes": ["A carrier's mass is the harmonic mean over directions.", "The distance to the next band is the least at one k-point, among the states within 0.1 eV of the edge.", "Coordinates of k are in the reciprocal axes of the conventional cell.", "The remaining notes are on the crystal's structure and ground state.", "r²SCAN puts Cu's and Ag's filled d levels too high, so such a compound's gap is typically 0.6 to 1.1 eV too narrow, and can close."], "caution": "The crystal's structure or ground state is in some doubt; see the notes after the results.", "structure": {"cell": {"a": 8.201, "b": 4.078, "c": 9.202, "beta": 103.26}, "sites": [["Ag", "2e", 0.0927, 0.25, 0.0823], ["Ca", "2e", 0.1974, 0.25, 0.7452], ["Y", "2e", 0.6759, 0.25, 0.6703], ["Se", "2e", 0.0877, 0.25, 0.3667], ["Se", "2e", 0.5743, 0.25, 0.3467], ["Se", "2e", 0.7312, 0.25, 0.9915]], "relaxed_in": "r²SCAN", "starting_structure": "a calculated one from the Open Quantum Materials Database"}, "values": {"electron_mass_mₑ": 0.45, "electron_masses_by_direction_mₑ": {"at 4° from a": 0.32, "along b": 0.34, "at 4° from the normal to the ab plane": 1.9}, "electron_density_of_states_mass_mₑ": 0.56, "effective_density_of_conduction_states_at_300_K_per_cm3": 1.1e+19, "conduction_bottom_at": "zone-boundary point k = (0, 0, 0.5)", "distance_to_the_next_conduction_band_eV": 0.36, "hole_mass_mₑ": 0.81, "hole_masses_by_direction_mₑ": {"along b": 0.31, "at 6° from the normal to the bc plane": 2.4, "at 6° from c": 19}, "hole_density_of_states_mass_mₑ": 1.8, "effective_density_of_valence_states_at_300_K_per_cm3": 6e+19, "valence_top_at": "Γ", "distance_to_the_next_valence_band_eV": 0.28}, "ground_state": {"method": "r²SCAN", "program": "dft", "energy_above_hull_meV_per_atom": 39, "magnetic_order": "none"}, "notes_on_the_results": {"notes": ["The remaining notes are on the crystal's structure and ground state.", "The crystal's relaxation moved far from the starting structure."]}, "run_times": {"this_property": ["r²SCAN single point with band energies, 6 runs (12 atoms, 36 k-points): from 9 s (bands at 56 k-points) to 20 s (bands at 320 k-points) on 16 vCPUs (AMD EPYC), summing to 84 s.", "BoltzTraP2, band interpolation and Boltzmann transport (12 atoms, 4 bands, 552 irreducible k-points): 19 s on 4 vCPUs (Intel Xeon).", "Together these used 24 vCPU-minutes."]}}